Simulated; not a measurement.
{"property": "hyperfine couplings of a paramagnetic defect, as ESR and ENDOR would see them", "host": "polar orthorhombic HfO₂", "formula": "HfO2", "defect": "Si on a site of Hf next to Zr on a site of Hf", "symbol": "Si_Hf–Zr_Hf", "charge": 1, "spin_S": "1/2", "method": "Every coupling is calculated by DFT, and not measured, in the plane-wave PAW program VASP 6.6.1 (a patched build), with the tensors as in Szász, Hornos, Marsman and Gali (Phys. Rev. B 88, 075202). Each is under its method's name: the screened hybrid HSE06; DD-PBE0, an unscreened hybrid with a share of 1/ε∞ = 0.212 of exact exchange (with ε∞ from r²SCAN in our DFT code); the meta-GGA r²SCAN; or the GGA PBEsol. With less exact exchange a trapped carrier tends to spread further. The cell has 144 sites, on r²SCAN's lattice from our DFT code, with the Γ point alone, a cutoff of 400 eV and the PAW files Hf_sv, O, Si_GW and Zr_sv_GW. The starting structure and the spin came from an earlier search over sites, shapes and spins, in r²SCAN and HSE06 in our DFT code. HSE06 relaxed it at that spin, aiming at forces under 0.05 eV/Å. Each method was then made self-consistent at that one structure and spin, from HSE06's orbitals. The contact term includes VASP's perturbative term for the core's polarisation at O, which VASP finds with a GGA's potential in every method. It leaves out the frozen core's polarisation at Hf, Si and Zr. No quadrupole coupling is given for Hf, as the field gradient there depends too much on the PAW file or on spin–orbit coupling. The calculation is scalar-relativistic, with no spin–orbit coupling, and so has no g shift and no orbital term. It has no vibrations either. Nuclear spins, moments and abundances are from EasySpin's table, after Stone (IAEA INDC(NDS)-0658 and 0650).", "lab_check": "For nuclei other than transition-metal guests' own, the method passed its check against 73 measured couplings of 45 centres: HSE06's median error in a coupling's size was 7%, with 65 within 30%. DD-PBE0's was 7%, r²SCAN's 10% and PBEsol's 19%. HSE06's median error in 16 measured quadrupole couplings' sizes was 8%, and 58 of 71 centres had the point group of their source's model. Signs weren't checked, and many of the measured values were read from abstracts or from others' tables. Another 8 measured centres have no finished calculation.", "known_error": "In tests in HSE06 on a few centres, the largest coupling of the atom with the most spin changed by up to 7% in a cell twice as large (5 centres, in SiC, AlN, Si₃N₄ and HfO₂), by up to 3% with a higher cutoff and finer grids (9 centres), and by under 1% when relaxed further (10). In the first two of those tests, weaker couplings changed by up to 11% and 6%. All of those were at the Γ point. For five more centres in smaller cells of InGaZnO₄, In₂O₃ and ZnO, three of them at a mean-value point, the higher cutoff and finer grids changed none by over 4%. In narrower gaps the spin reaches further, and the errors are larger: for Se⁺ in Si, in PBEsol, 512 sites on a mesh changed the nearest Si's coupling by about 20%, and a weaker one by over a factor of two. Each PAW file was tested on a few small radicals or free ions, against all-electron X2C in PySCF in the same functional, with the coupling's operator by our own code. Each isotope below has VASP's error in a for the worst test with s-like spin, and for the worst with pure p or d spin, whose a comes from polarisation alone, where there was such a test. Those errors are percentages of the all-electron HSE06 value, and a positive one lies on the side away from zero. With p or d spin, much of r²SCAN's and PBEsol's difference from HSE06 in a is this error in the core's treatment, so b and the atoms' spins compare the functionals more fairly. The field gradients weren't tested in that way. Quadrupole couplings of B, Zn, Ga, Ge and In may be somewhat off. Searching 61 defects again, with three times the random moves, found a lower state at 7 of their 183 stable charges (4%).", "definitions": "Couplings are for H = S·A·I, with the state's whole spin S, and include the sign of the isotope's magnetic moment. The isotropic part a is the contact term. The axial part b is half of the dipolar principal value of largest size, so an axial tensor has a + 2b along its axis and a − b across it. At g = 2, 28.0 MHz splits a line by 1 mT. Vzz is the electric field gradient's principal value of largest size, and η is |Vxx − Vyy|/|Vzz|. In the methods other than HSE06, b and Vzz are from the principal values whose axes lie nearest to HSE06's. An atom's spin is the net spin, in electrons, of all the space that is nearer to it than to any other atom, so a vacancy's is shared among its neighbours. The parts by angular momentum are those within its PAW sphere, which misses much of a diffuse orbital and can take in some of a neighbour's. Places are in Å from the defect's middle. They and the axes are in the Cartesian frame of the primitive cell below. A small v is a vacancy.", "notes": ["A small a of Zr is rough, and wasn't used in finding the point group. The couplings were calculated with VASP's fine grid doubled. ", "In the search for starts this host's cell held electrons even around isovalent Zr, so a weakly held electron may be partly the host's own."], "structure_in_HSE06": {"in_words": "One Si lies 0.42 Å from a 7-fold site of Hf, with 6 O at 1.78 to 1.87 Å. One Zr lies on a 7-fold site of Hf, with 7 O at 2.00 to 2.71 Å. Those two atoms are 4.08 Å apart.", "atoms_as_element_x_y_z_spin": ["Si 1.51 -1.37 0.10 -0.01", "Zr -1.51 1.37 -0.10 0.00", "O 0.63 -0.13 -0.82 0.71", "O 0.12 -2.27 0.81 0.00", "O 1.73 -0.37 1.58 0.00", "O 2.53 -2.54 1.05 0.00", "O 2.03 -2.49 -1.30 0.00", "O 2.83 -0.33 -0.72 0.26", "O -2.21 -0.31 -0.92 0.02", "O -2.82 2.39 1.10 0.00", "O -0.36 2.53 -1.42 0.00", "O -0.87 0.38 1.65 0.00", "O -0.17 2.72 1.10 0.00", "O -3.03 2.37 -1.45 0.00"]}, "spin_on_all_atoms_by_element": {"HSE06": {"Hf": -0.01, "O": 1.02, "Si": -0.01, "Zr": 0.0}, "DD-PBE0": {"Hf": -0.01, "O": 1.02, "Si": -0.01, "Zr": 0.0}, "r²SCAN": {"Hf": -0.01, "O": 1.02, "Si": -0.01, "Zr": 0.0}, "PBEsol": {"Hf": -0.01, "O": 1.02, "Si": -0.01, "Zr": 0.0}}, "isotopes": {"²⁹Si": {"I": "1/2", "γ/2π_MHz/T": -8.465, "natural_abundance_percent": 4.6832, "tests_on_radicals": {"with s-like spin": {"all_electron_a_in_HSE06_MHz": -416, "VASP's_error_percent": {"HSE06": 1, "r²SCAN": -5, "PBEsol": 2}}, "with pure p spin": {"all_electron_a_in_HSE06_MHz": -145, "VASP's_error_percent": {"HSE06": 3, "r²SCAN": -15, "PBEsol": 8}}, "VASP's_error_in_b_in_HSE06_percent": -1}}, "⁹¹Zr": {"I": "5/2", "γ/2π_MHz/T": -3.975, "Q_barn": -0.176, "natural_abundance_percent": 11.22, "tests_on_radicals": {"with pure d spin": {"all_electron_a_in_HSE06_MHz": 241, "VASP's_error_percent": {"HSE06": 16, "r²SCAN": 58}}, "with s-like spin": {"all_electron_a_in_HSE06_MHz": -255, "VASP's_error_percent": {"HSE06": -12, "r²SCAN": -9, "PBEsol": -10}}, "VASP's_error_in_b_in_HSE06_percent": 0}}, "¹⁷O": {"I": "5/2", "γ/2π_MHz/T": -5.774, "Q_barn": -0.0256, "natural_abundance_percent": 0.038, "tests_on_radicals": {"with s-like spin": {"all_electron_a_in_HSE06_MHz": -275, "VASP's_error_percent": {"HSE06": 3, "r²SCAN": 15, "PBEsol": 6}}, "with pure p spin": {"all_electron_a_in_HSE06_MHz": -58.8, "VASP's_error_percent": {"HSE06": 5, "r²SCAN": 69, "PBEsol": 19}}, "VASP's_error_in_b_in_HSE06_percent": 2}}, "¹⁷⁷Hf": {"I": "7/2", "γ/2π_MHz/T": 1.728, "Q_barn": 3.37, "natural_abundance_percent": 18.6, "tests_on_radicals": {"with pure d spin": "none", "with s-like spin": {"all_electron_a_in_HSE06_MHz": 511, "VASP's_error_percent": {"HSE06": 10, "r²SCAN": 10, "PBEsol": 12}}, "VASP's_error_in_b_in_HSE06_percent": -7}}}, "about_the_shells": "No symmetry was imposed on the runs. The approximate point group has those of the crystal's operations that keep the nearby atoms within 0.07 Å (0.2 Å in a flexible network, if its bonds match), and the main spins and their couplings within 15%, in HSE06 or on a mesh if one was run. Spins and tensors are averaged over it, since the supercell and its k-point often have less symmetry than the defect. Where they split like nuclei by more than that, the group found is too low. A shell is the nuclei of one element that lie about as far from the defect's middle and whose principal values match within about 5% of the largest, by symmetry or by chance. Its values are their mean, and its place, neighbours and axis are those of one of them. Only the defect's own atoms, those with the most spin and the most strongly coupled are given, and none that lies nearly as close to the defect's image in the next cell. The values are for one frozen structure, whose spin can be gathered on fewer atoms than ESR finds. A real centre that hops or tunnels between like distortions shows their average, and one on another of the host's sites may differ.", "approximate_point_group": "C1", "shells": [{"nucleus": "²⁹Si", "count": 1, "role": "the defect's own", "place_Å": "1.51 -1.37 0.10", "from_the_nearest_atom_with_the_most_spin_Å": 1.78, "neighbours": "6 O at 1.78 to 1.87 Å", "spin_on_each_atom": {"HSE06": -0.013, "DD-PBE0": -0.013, "r²SCAN": -0.013, "PBEsol": -0.009}, "spin_in_its_sphere_in_HSE06": {"s": -0.004, "p": -0.008, "d": -0.003}, "isotropic_a_MHz": {"HSE06": 32.2, "DD-PBE0": 31.2, "r²SCAN": 29.9, "PBEsol": 26.4}, "axial_b_MHz": {"HSE06": -0.57, "DD-PBE0": -0.56, "r²SCAN": -0.42, "PBEsol": -0.48}, "principal_values_in_HSE06_MHz": [33.2, 32.4, 31.1], "axis_of_b_in_HSE06": "-0.66 0.71 -0.25"}, {"nucleus": "⁹¹Zr", "count": 1, "role": "the defect's own", "place_Å": "-1.51 1.37 -0.10", "from_the_nearest_atom_with_the_most_spin_Å": 2.71, "neighbours": "7 O at 2.00 to 2.71 Å", "spin_on_each_atom": {"HSE06": -0.002, "DD-PBE0": -0.002, "r²SCAN": -0.003, "PBEsol": -0.002}, "spin_in_its_sphere_in_HSE06": {"s": -0.001, "d": -0.002}, "isotropic_a_MHz": {"HSE06": 2.36, "DD-PBE0": 2.35, "r²SCAN": 2.56, "PBEsol": 2.41}, "axial_b_MHz": {"HSE06": -0.44, "DD-PBE0": -0.45, "r²SCAN": -0.4, "PBEsol": -0.39}, "principal_values_in_HSE06_MHz": [2.83, 2.78, 1.48], "axis_of_b_in_HSE06": "0.85 -0.35 -0.41", "quadrupole_coupling_eQVzz/h_MHz": {"HSE06": -50.3, "DD-PBE0": -49.9, "r²SCAN": -48.8, "PBEsol": -46.2}, "η_in_HSE06": 0.44}, {"nucleus": "¹⁷O", "count": 1, "role": "the one with the most spin in HSE06", "place_Å": "0.63 -0.13 -0.82", "neighbours": "1 Si at 1.78 Å, 1 Hf at 2.48 Å and 1 Zr at 2.71 Å", "spin_on_each_atom": {"HSE06": 0.714, "DD-PBE0": 0.698, "r²SCAN": 0.664, "PBEsol": 0.584}, "spin_in_its_sphere_in_HSE06": {"s": 0.012, "p": 0.594}, "isotropic_a_MHz": {"HSE06": -51.4, "DD-PBE0": -47.2, "r²SCAN": -89.9, "PBEsol": -30.1}, "core's_part_of_a_in_HSE06_MHz": 95.9, "axial_b_MHz": {"HSE06": -112, "DD-PBE0": -109, "r²SCAN": -105, "PBEsol": -89.8}, "principal_values_in_HSE06_MHz": [-275, 60.5, 60.1], "axis_of_b_in_HSE06": "0.95 0.32 0.00", "quadrupole_coupling_eQVzz/h_MHz": {"HSE06": -10.8, "DD-PBE0": -10.5, "r²SCAN": -9.72, "PBEsol": -7.89}, "η_in_HSE06": 0.79}, {"nucleus": "¹⁷O", "count": 1, "place_Å": "2.83 -0.33 -0.72", "from_the_nearest_atom_with_the_most_spin_Å": 2.22, "neighbours": "1 Si at 1.87 Å and 2 Hf at 2.10 to 2.23 Å", "spin_on_each_atom": {"HSE06": 0.256, "DD-PBE0": 0.265, "r²SCAN": 0.276, "PBEsol": 0.296}, "spin_in_its_sphere_in_HSE06": {"s": 0.008, "p": 0.223}, "isotropic_a_MHz": {"HSE06": -52.3, "DD-PBE0": -49.8, "r²SCAN": -62.7, "PBEsol": -37.3}, "core's_part_of_a_in_HSE06_MHz": 36.8, "axial_b_MHz": {"HSE06": -43.3, "DD-PBE0": -44.5, "r²SCAN": -45.9, "PBEsol": -47.1}, "principal_values_in_HSE06_MHz": [-139, -9.32, -8.66], "axis_of_b_in_HSE06": "0.94 -0.31 0.17", "quadrupole_coupling_eQVzz/h_MHz": {"HSE06": -3.3, "DD-PBE0": -3.36, "r²SCAN": -3.36, "PBEsol": -3.47}, "η_in_HSE06": 0.58}, {"nucleus": "¹⁷O", "count": 1, "place_Å": "-2.21 -0.31 -0.92", "from_the_nearest_atom_with_the_most_spin_Å": 2.84, "neighbours": "1 Zr at 2.00 Å and 2 Hf at 2.13 to 2.22 Å", "spin_on_each_atom": {"HSE06": 0.023, "DD-PBE0": 0.024, "r²SCAN": 0.03, "PBEsol": 0.037}, "spin_in_its_sphere_in_HSE06": {"s": 0.001, "p": 0.021}, "isotropic_a_MHz": {"HSE06": -4.93, "DD-PBE0": -4.68, "r²SCAN": -6.49, "PBEsol": -3.52}, "core's_part_of_a_in_HSE06_MHz": 3.44, "axial_b_MHz": {"HSE06": -4.3, "DD-PBE0": -4.44, "r²SCAN": -5.27, "PBEsol": -5.98}, "principal_values_in_HSE06_MHz": [-13.5, -0.68, -0.57], "axis_of_b_in_HSE06": "0.99 -0.15 0.07", "quadrupole_coupling_eQVzz/h_MHz": {"HSE06": 1.68, "DD-PBE0": 1.65, "r²SCAN": 1.58, "PBEsol": 1.52}, "η_in_HSE06": 0.48}, {"nucleus": "¹⁷⁷Hf", "count": 1, "place_Å": "3.84 1.42 -0.15", "from_the_nearest_atom_with_the_most_spin_Å": 3.62, "neighbours": "7 O at 2.10 to 2.24 Å", "spin_on_each_atom": {"HSE06": -0.001, "DD-PBE0": -0.001, "r²SCAN": -0.002, "PBEsol": -0.001}, "spin_in_its_sphere_in_HSE06": {"d": -0.001}, "isotropic_a_MHz": {"HSE06": -7.99, "DD-PBE0": -8.07, "r²SCAN": -9.63, "PBEsol": -9.19}, "axial_b_MHz": {"HSE06": 0.23, "DD-PBE0": 0.23, "r²SCAN": 0.21, "PBEsol": 0.18}, "principal_values_in_HSE06_MHz": [-8.41, -8.04, -7.52]}, {"nucleus": "¹⁷⁷Hf", "count": 1, "place_Å": "3.42 -1.30 -2.65", "from_the_nearest_atom_with_the_most_spin_Å": 3.54, "neighbours": "7 O at 2.05 to 2.32 Å", "spin_on_each_atom": {"HSE06": -0.002, "DD-PBE0": -0.001, "r²SCAN": -0.002, "PBEsol": -0.001}, "spin_in_its_sphere_in_HSE06": {"d": -0.002}, "isotropic_a_MHz": {"HSE06": -5.14, "DD-PBE0": -5.13, "r²SCAN": -6.04, "PBEsol": -5.7}, "axial_b_MHz": {"HSE06": 0.17, "DD-PBE0": 0.17, "r²SCAN": 0.15, "PBEsol": 0.16}, "principal_values_in_HSE06_MHz": [-5.4, -5.2, -4.8], "axis_of_b_in_HSE06": "0.53 0.17 0.83"}, {"nucleus": "¹⁷⁷Hf", "count": 1, "place_Å": "0.91 1.39 -2.77", "from_the_nearest_atom_with_the_most_spin_Å": 2.48, "neighbours": "7 O at 2.01 to 2.48 Å", "spin_on_each_atom": {"HSE06": -0.004, "DD-PBE0": -0.004, "r²SCAN": -0.004, "PBEsol": -0.003}, "spin_in_its_sphere_in_HSE06": {"d": -0.003}, "isotropic_a_MHz": {"HSE06": -4.03, "DD-PBE0": -3.8, "r²SCAN": -3.95, "PBEsol": -3.33}, "axial_b_MHz": {"HSE06": 0.12, "DD-PBE0": 0.14, "r²SCAN": 0.1, "PBEsol": 0.22}, "principal_values_in_HSE06_MHz": [-4.22, -4.09, -3.79], "axis_of_b_in_HSE06": "0.03 -0.41 0.91"}], "agreement_between_methods": {"about": "Each is against HSE06. The overlap is 1 − Σ|s − s′|/Σ(|s| + |s′|) over all atoms, and is 1 where their spins are the same. The counts and the mean are over the shells above that have a principal value of 5 MHz or more in HSE06, and the mean is of the changes' sizes, in the principal value whose axis lies nearest to that of HSE06's largest. DD-PBE0 has nearly HSE06's share of exact exchange in this host, so their agreement is little test.", "DD-PBE0": {"overlap_of_the_atoms'_spins": 0.98, "shells_with_the_same_sign_of_a": "6 of 6", "same_strongest_shell": true, "mean_change_in_the_largest_principal_value_percent": 1}, "r²SCAN": {"overlap_of_the_atoms'_spins": 0.95, "shells_with_the_same_sign_of_a": "6 of 6", "same_strongest_shell": true, "mean_change_in_the_largest_principal_value_percent": 15}, "PBEsol": {"overlap_of_the_atoms'_spins": 0.88, "shells_with_the_same_sign_of_a": "6 of 6", "same_strongest_shell": true, "mean_change_in_the_largest_principal_value_percent": 14}}, "host_crystal": {"space_group": "Pca2_1", "primitive_cell_Å": ["0.0000 5.0301 0.0000", "0.0000 0.0000 5.0588", "5.2461 0.0000 0.0000"], "supercell_matrix": [[-2, 1, -1], [1, -2, -1], [-1, -2, 1]], "nearest_image_Å": 12.4}, "run_times": ["a rough start in PBEsol or PBEsol+U, an HSE06 relaxation, and the couplings in HSE06 and then in the three other methods, in VASP (144 atoms): 8,886 s on 16 vCPUs (AMD EPYC)."]}